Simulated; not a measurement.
{"formula": "AgGaS2", "space_group": "I-42d", "property": "an insulator's gap by self-consistent GW, the same whatever the starting functional", "method": {"name": "QSGW, starting from the crystal as relaxed in r²SCAN", "program": "VASP 6.6.1; our DFT code", "as_run": ["QSGW, by VASP on top of our DFT code's G₀W₀, on the structure that r²SCAN relaxed in our DFT code, without spin–orbit coupling or phonons. Starting from HSE06, the levels and orbitals are iterated in both G and the screening."], "by_quantity": ["band gap, least direct gap: QSGW"], "in_general": "Quasiparticle self-consistent GW iterates the levels and orbitals until they reproduce themselves, so it doesn't depend on the starting functional. Its screening lacks the attraction between electrons and holes and is too weak, so its gaps were 0.55 eV wider than measured ones on average over 154 crystals (Großmann and colleagues, 2025). Spin–orbit coupling and phonons, which both narrow gaps, are left out. Our DFT code calculates the first step and VASP the further cycles. Our own scripts extrapolate the first step in plane waves and k-points, add the cycles' change, corrected for their coarse mesh, and interpolate onto denser bands."}, "notes": ["QSGW, by VASP on top of our DFT code's G₀W₀, on the structure that r²SCAN relaxed in our DFT code, without spin–orbit coupling or phonons. Starting from HSE06, the levels and orbitals are iterated in both G and the screening."], "structure": {"cell": {"a": 5.758, "c": 10.384}, "sites": [["Ag", "4a", 0, 0, 0], ["Ga", "4b", 0, 0, 0.5], ["S", "8d", 0.2894, 0.25, 0.125]], "relaxed_in": "r²SCAN", "starting_structure": "a measured one from the Crystallography Open Database"}, "values": {"band_gap_by_QSGW_in_eV": 2.97, "least_direct_gap_by_QSGW_in_eV": 2.97}, "notes_on_the_results": {"notes": ["Band gap by QSGW: 2.97 eV, direct, at Γ.", "Between the two edge states HSE06 gives a gap of 2.26 eV, one step of GW from it gives 2.65 and QSGW gives 2.97."], "on_the_method": {"caveats": ["The numerical error is about ±0.09 eV, its largest part from the first step's extrapolations."], "uncertainty_of_the_calculation": {"band gap": "0.09 eV"}}}, "run_times": {"this_calculation": ["Our DFT code, G₀W₀@HSE06 quasiparticle energies with their ground state, 2 runs (8 atoms, 435 bands, 100 eV screening cutoff): 8.4 min (16 k-points) and 18 min (32 k-points) on 4 vCPUs (Intel Xeon).", "Our DFT code, G₀W₀@r²SCAN quasiparticle energies with their ground state, 3 runs (8 atoms, 4 k-points): from 45 s (435 bands, 100 eV screening cutoff) to 5.0 min (880 bands, 165 eV screening cutoff) on 4 vCPUs (Intel Xeon), summing to 8.1 min.", "Our DFT code, G₀W₀@r²SCAN quasiparticle energies with their ground state (8 atoms, 4 k-points, 1,691 bands, 260 eV screening cutoff): 8.9 min on 16 vCPUs (Intel Xeon).", "Our DFT code, r²SCAN single point with band energies (8 atoms, 75 k-points, bands at 5 k-points): 11 s on 4 vCPUs (Intel Xeon)."]}}